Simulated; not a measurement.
{"formula": "Sr2Zn2In", "space_group": "C2/c", "property": "plasma frequency and Fermi velocity", "method": {"name": "r²SCAN", "program": "The DFT code and BoltzTraP2 26.3.1", "known_error": "In our tests on 28 metals, its plasma frequencies missed the measured ones by 13% in the median and were mostly too high, most of all in the magnets Fe and FeSn, at 1.7 and 2.6 times the measured."}, "notes": ["BoltzTraP2 interpolated the bands from 4720 irreducible k-points. The sums over the Fermi surface are at 300 K, without spin–orbit coupling. The plasma frequency is Drude's, unscreened. All electrons are taken to have one mean free path λ, which isn't calculated. Correlations that make electrons heavier are left out."], "values": {"plasma_frequency_eV": 2.69, "rms_fermi_velocity_1e5_m_per_s": 4.19, "resistivity_times_mean_free_path_1e-16_ohm_m2": 30.7, "lowest_plasma_frequency_eV": 2.47, "highest_plasma_frequency_eV": 2.97, "resistivity_times_mean_free_path_along_best_axis_1e-16_ohm_m2": 26.9, "resistivity_times_mean_free_path_along_worst_axis_1e-16_ohm_m2": 33.9}, "structure": {"cell": {"a": 10.471, "b": 6.233, "c": 8.654, "beta": 102.65}, "sites": [["Sr", "8f", 0.1475, 0.1414, 0.1473], ["Zn", "8f", 0.1434, 0.354, 0.4989], ["In", "4e", 0, 0.6292, 0.25]], "relaxed_in": "r²SCAN", "starting_structure": "a calculated one from the Alexandria database"}, "ground_state": {"method": "r²SCAN", "program": "dft", "energy_above_hull_meV_per_atom": 5, "magnetic_order": "none"}, "notes_on_the_results": {"notes": ["The plasma frequency is 2.97 eV at 12° from [10−1], 2.60 at 23° from the normal to the ab plane and 2.47 along b, with a root mean square of 2.69. On their own k-mesh, these sums have 0.43 states per eV and atom at the Fermi level.", "The resistivity times λ is 26.9 × 10⁻¹⁶ Ω m² at 13° from a, 32.4 at 13° from the normal to the ab plane and 33.9 along b, with a harmonic mean of 30.7."]}, "run_times": {"this_property": ["r²SCAN single point with band energies, 10 runs (10 atoms, 192 k-points): from 14 s (bands at 85 k-points) to 92 s (bands at 2,360 k-points) on 16 vCPUs (AMD EPYC), summing to 6.7 min.", "BoltzTraP2, band interpolation and Boltzmann transport, 4 runs (10 atoms): from 3 s (5 bands, 85 irreducible k-points) to 10 s (5 bands, 1,543 irreducible k-points) on 4 vCPUs, summing to 20 s.", "BoltzTraP2, band interpolation and Boltzmann transport (10 atoms, 5 bands, 4,720 irreducible k-points): 1.8 min on 32 vCPUs (AMD EPYC).", "Together these used 2.8 vCPU-hours."]}}